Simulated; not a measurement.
{"material": "ScNi on AlGaN₂(000-1)", "family": "contacts to nitride semiconductors", "design": {"semiconductor": "AlGaN2", "face": "(000-1)", "contact": "ScNi"}, "name": "ScNi on AlGaN₂(000-1)", "semiconductor": "AlGaN2", "semiconductor_face": "(000-1)", "contact": "ScNi", "contact_structure": "relaxed from COD 1523178", "contact_space_group": "Pm-3m", "spin": "none, so any magnetic order is left out", "terminating_element": null, "segregated_element": null, "method": "Periodic cells of alternating semiconductor and contact, each with two interfaces and its own orientation of the contact, which takes the strain. The learned potential PET-MAD chose each cell's endings and arrangement. Our DFT code then relaxed all but the semiconductor's middle in r²SCAN (with that build's own PAW datasets, at 510 eV). That build's own runs of the bulk crystals set its energies and levels against tables of the crystals' lattices, energies of formation and HSE06 band edges. Those tables and the comparison with measurements were made beforehand, with older builds of our DFT code. The potential searched each cell twice, on slabs with 6 and with 12 Å of the contact, and the first structure was kept unless the second was over 0.02 J/m² lower by that potential. A barrier joins r²SCAN's Fermi level to the bulk's HSE06 band edges through the electrostatic potential in that middle, with spin–orbit coupling in the valence edge. It is the named face's, and the interface energy is the mean of that face's and the opposite one's. The interface energy is against the bulk semiconductor and the strained contact, whose strain energy is the learned potential's, at the chemical potentials given, which are in the middle of any range that is left free, and against the pure element for any added atoms. That with no reservoir has each cell at the potentials that favour it least, of those that the two crystals allow with the difference between the two mixed elements held as given. A relaxation has settled once its forces are under 0.12 eV/Å and the next step promises under 0.03 eV, or once they are under 0.35 eV/Å and two steps have gained under 0.03 eV.", "check_against_measurements": {"summary": "This method failed its comparison with measurements on such contacts. Against published electron barriers of 13 contacts on GaN and AlN, it was 1.16 eV off (root mean square), though studies of n-type and p-type layers differ by more than that among themselves. Within one study, the difference between two contacts was 1.00 eV off, which is worse than the 0.42 eV of predicting none. AlGaN₂, BN, most compounds and interface energies are unchecked. That comparison came before the search was made to favour stoichiometric faces, and a rerun of most of its cases was still worse than predicting none. The calculated gaps of GaN and AlN are 3.15 and 5.61 eV, against a measured 3.43 (Liu et al., MRS Proceedings) and 6.02 (Physical Review B 82, 075208, 2010). So these values are this method's, and aren't known to be a real contact's.", "properties": {}}, "notes": ["across this face the ordered alloy is a stack of pure planes, and each face is tried with only three of its four endings, so which parent compound's layer the contact meets, and a surplus of up to a plane, needn't be a preference", "on this polar face the barrier is rough, as the potential's slope in the semiconductor's middle is followed in a straight line to the face", "every interface is clean and at 0 K; the search lets the outer 3 to 4 Å of each crystal mix, which for a reactive metal can take up most or all of the contact, as that may be only 11 Å thick", "the search is short and can miss the lowest arrangement, and the barriers have no image lowering or band bending", "the k-mesh is shifted to leave out the zone's centre, so states at a band's very edge aren't sampled; a negative barrier means that the Fermi level lies in the band, and its size is rough", "VASP supplied the band edges' small steps from the k-mesh to the true extrema, and the spin–orbit shift", "the two mixed elements' chemical potentials differ as the energies of formation of AlN and GaN do, or as nearly as the contact allows", "in choosing the cells, any more or less N than a stoichiometric face has was priced at whichever end of the semiconductor's range of chemical potentials favours it least", "AlGaN₂ is an ordered crystal, which stands for the alloy with equal parts", "the search could add or remove outer atoms, so the element that meets the contact needn't be the one that usually ends this face"], "caution": "Some of these results are doubtful; see the notes after them.", "electron_barrier_eV": 0.93, "hole_barrier_eV": 3.26, "hse06_band_gap_eV": 4.18, "interface_energy_J_per_m2": -0.97, "interface_energy_with_no_reservoir_J_per_m2": -0.04, "values_are": "means over the cells", "cells_without_a_result": 0, "barrier_standard_error_eV": 0.48, "barrier_standard_error_is": "from these cells' scatter", "chemical_potentials_against_the_elements_eV": {"Al": -2.6, "Ga": -0.65, "N": -0.65, "Sc": -0.49, "Ni": -0.49}, "cells": [{"contact_face": "(111)", "contact_strains_percent": [-6.5, -6.5], "area_angstrom2": 60.0, "formula": "Al27Ga29N61Ni24Sc29", "electron_barrier_eV": 0.45, "hole_barrier_eV": 3.73, "interface_energy_J_per_m2": -0.71, "rough_electron_barrier_at_the_opposite_face_eV": 1.55, "depth_of_the_deepest_atom_whose_bonding_differs_from_the_bulks_angstrom": 5.2, "k_mesh": [4, 4, 1], "largest_force_eV_per_angstrom": 0.098, "relaxation_settled": true, "thickest_mixed_layer_angstrom": 3.4, "contact_atoms": 53, "contact_atoms_over_3.6_angstrom_from_the_semiconductors": 21, "structure_from_the_learned_potential": {"lattice_angstrom": [[6.291, 5.448, 0.0], [-7.864, 2.724, 0.0], [4.313, 0.709, 35.539]], "species": ["Ni", "Ni", "Ni", "Ni", "Sc", "Sc", "Sc", "Ni", "Ni", "Sc", "Ni", "N", "Sc", "N", "N", "Ni", "Sc", "Ga", "Sc", "N", "Sc", "Sc", "Ga", "N", "Ga", "Ga", "N", "N", "N", "N", "Ga", "Ga", "N", "N", "Ga", "Ga", "Al", "Al", "Al", "Al", "Al", "Al", "Al", "N", "N", "N", "N", "N", "N", "N", "Ga", "Ga", "Ga", "Ga", "Ga", "Ga", "Ga", "N", "N", "N", "N", "N", "N", "N", "Al", "Al", "Al", "Al", "Al", "Al", "Al", "N", "N", "N", "N", "N", "N", "N", "Ga", "Ga", "Ga", "Ga", "Ga", "Ga", "Ga", "N", "N", "N", "N", "N", "N", "N", "Al", "Al", "Al", "Al", "Al", "Al", "Al", "N", "N", "N", "N", "N", "N", "N", "Ga", "Ga", "Ga", "Ga", "Ga", "Ga", "Ga", "N", "N", "N", "N", "N", "N", "N", "Al", "Al", "Al", "Al", "Al", "Al", "Sc", "N", "N", "N", "N", "N", "N", "N", "Sc", "Ni", "Sc", "Sc", "Sc", "Ni", "Ni", "N", "Ni", "Sc", "Sc", "Sc", "Ni", "Ni", "Ni", "Ni", "Sc", "Sc", "Sc", "Sc", "Ni", "Ni", "Ni", "Ni", "Sc", "Sc", "Sc", "Sc", "Ni", "Ni", "Ni", "Ni", "Sc", "Sc", "Sc", "Sc"], "cartesian_positions_angstrom": [[-2.743, 6.855, -14.721], [-1.829, 2.524, -14.713], [-6.042, 4.062, -14.504], [1.193, 5.185, -13.564], [-1.289, 0.566, -12.818], [-1.572, 4.794, -13.408], [3.122, 3.0, -12.902], [0.344, 2.841, -12.986], [-0.22, 6.737, -12.286], [-3.898, 2.537, -13.172], [-6.494, 3.561, -12.226], [-3.226, 4.421, -12.237], [1.367, 5.124, -10.92], [3.085, 3.788, -10.223], [-3.137, 1.341, -11.57], [4.083, 5.557, -10.368], [-1.607, 2.765, -10.741], [-1.268, 7.866, -10.265], [-2.917, 5.543, -10.44], [0.067, 3.712, -9.918], [1.536, 2.367, -10.143], [-4.562, 2.498, -10.312], [-1.541, 0.849, -8.124], [-3.08, 3.676, -9.621], [-0.096, 3.64, -7.974], [-1.523, 6.431, -7.961], [-3.121, 5.482, -7.317], [1.568, 2.695, -7.413], [-4.67, 2.658, -7.252], [3.167, 5.443, -7.286], [-3.021, 3.565, -7.747], [3.171, 3.674, -7.995], [-0.016, 5.432, -7.268], [6.266, 5.481, -7.176], [-6.286, 3.489, -7.916], [1.587, 6.272, -8.105], [-4.72, 2.694, -5.366], [-3.14, 5.482, -5.394], [-1.568, 2.721, -5.313], [0.004, 5.451, -5.383], [-0.004, 0.005, -5.33], [1.586, 2.71, -5.441], [3.14, 5.447, -5.399], [-6.28, 3.637, -4.822], [3.136, 3.628, -4.841], [-3.138, 3.643, -4.851], [-1.572, 6.355, -4.8], [-1.587, 0.918, -4.812], [0.014, 3.612, -4.856], [1.574, 6.342, -4.803], [-6.291, 3.632, -2.846], [3.145, 3.632, -2.846], [-3.145, 3.632, -2.846], [-1.573, 6.356, -2.846], [-1.573, 0.908, -2.846], [0.0, 3.632, -2.846], [1.573, 6.356, -2.846], [-4.718, 2.724, -2.178], [-3.145, 5.448, -2.178], [-1.573, 2.724, -2.178], [0.0, 5.448, -2.178], [0.0, 0.0, -2.178], [1.573, 2.724, -2.178], [3.145, 5.448, -2.178], [-4.718, 2.724, -0.286], [-3.145, 5.448, -0.286], [-1.573, 2.724, -0.286], [0.0, 5.448, -0.286], [0.0, 0.0, -0.286], [1.573, 2.724, -0.286], [3.145, 5.448, -0.286], [-6.291, 3.632, 0.286], [3.145, 3.632, 0.286], [-3.145, 3.632, 0.286], [-1.573, 6.356, 0.286], [-1.573, 0.908, 0.286], [0.0, 3.632, 0.286], [1.573, 6.356, 0.286], [-6.291, 3.632, 2.252], [3.145, 3.632, 2.252], [-3.145, 3.632, 2.252], [-1.573, 6.356, 2.252], [-1.573, 0.908, 2.252], [0.0, 3.632, 2.252], [1.573, 6.356, 2.252], [-4.718, 2.724, 2.919], [-3.145, 5.448, 2.919], [-1.573, 2.724, 2.919], [0.0, 5.448, 2.919], [0.0, 0.0, 2.919], [1.573, 2.724, 2.919], [3.145, 5.448, 2.919], [-4.717, 2.726, 4.803], [-3.144, 5.451, 4.794], [-1.57, 2.723, 4.797], [0.003, 5.448, 4.795], [-0.0, 0.002, 4.798], [1.574, 2.729, 4.798], [3.146, 5.445, 4.796], [-6.297, 3.639, 5.388], [3.149, 3.632, 5.414], [-3.137, 3.64, 5.391], [-1.573, 6.353, 5.397], [-1.577, 0.905, 5.405], [-0.0, 3.633, 5.402], [1.575, 6.348, 5.393], [0.001, 3.629, 7.334], [-6.287, 3.632, 7.319], [-1.572, 6.351, 7.33], [1.574, 6.353, 7.325], [-3.139, 3.651, 7.322], [-1.582, 0.903, 7.345], [3.149, 3.649, 7.357], [-1.576, 2.724, 8.037], [-3.142, 5.462, 8.073], [-4.708, 2.728, 7.955], [1.574, 2.722, 8.038], [-0.006, 5.445, 8.044], [-1.567, 8.164, 8.03], [3.136, 5.465, 8.08], [-1.572, 2.718, 9.885], [-3.169, 5.492, 9.942], [1.597, 2.74, 9.885], [0.016, 5.419, 9.893], [-1.573, 8.124, 9.872], [3.122, 5.483, 9.969], [-4.63, 2.718, 10.011], [3.139, 3.679, 10.608], [-1.534, 0.882, 10.578], [-1.558, 6.358, 10.678], [-2.938, 3.755, 10.706], [-0.001, 3.608, 10.605], [-6.408, 3.672, 10.637], [1.505, 6.202, 10.722], [-1.589, 4.676, 12.163], [-5.13, 4.49, 12.1], [1.593, 4.284, 12.352], [-0.101, 1.731, 12.046], [0.122, 7.264, 12.485], [-4.015, 5.619, 13.882], [-0.521, 3.271, 13.942], [0.072, 0.094, 13.399], [2.583, 6.016, 13.71], [4.637, 4.681, 12.464], [-3.362, 2.957, 13.652], [1.517, 1.473, 14.394], [0.362, 5.455, 14.387], [-1.953, 4.801, 14.875], [-1.333, 1.098, 14.461], [-5.033, 2.061, 15.374], [-1.547, 7.14, 15.373], [2.957, 5.28, 15.936], [-4.07, 4.712, 16.218], [0.135, 3.416, 16.267], [1.456, 1.015, 16.994], [-2.417, 2.581, 16.074], [4.618, 4.039, 17.602], [0.515, 5.723, 16.993], [-1.858, 4.526, 18.223], [2.26, 3.278, 18.384], [-4.332, 2.279, 18.034], [-1.094, 1.142, 17.787], [-0.927, 7.221, 18.185], [3.079, 5.694, 19.192], [-3.955, 4.286, 19.77], [-0.027, 3.051, 19.532], [-2.176, 2.312, 20.634], [1.175, 0.799, 20.061], [0.518, 5.53, 19.762], [4.994, 4.183, 20.143]]}, "structure_relaxed_in_r2scan": {"lattice_angstrom": [[6.291, 5.448, 0.0], [-7.864, 2.724, 0.0], [4.28, 0.764, 35.636]], "species": ["Ni", "Ni", "Ni", "Ni", "Sc", "Sc", "Sc", "Ni", "Ni", "Sc", "Ni", "N", "Sc", "N", "N", "Ni", "Sc", "Ga", "Sc", "N", "Sc", "Sc", "Ga", "N", "Ga", "Ga", "N", "N", "N", "N", "Ga", "Ga", "N", "N", "Ga", "Ga", "Al", "Al", "Al", "Al", "Al", "Al", "Al", "N", "N", "N", "N", "N", "N", "N", "Ga", "Ga", "Ga", "Ga", "Ga", "Ga", "Ga", "N", "N", "N", "N", "N", "N", "N", "Al", "Al", "Al", "Al", "Al", "Al", "Al", "N", "N", "N", "N", "N", "N", "N", "Ga", "Ga", "Ga", "Ga", "Ga", "Ga", "Ga", "N", "N", "N", "N", "N", "N", "N", "Al", "Al", "Al", "Al", "Al", "Al", "Al", "N", "N", "N", "N", "N", "N", "N", "Ga", "Ga", "Ga", "Ga", "Ga", "Ga", "Ga", "N", "N", "N", "N", "N", "N", "N", "Al", "Al", "Al", "Al", "Al", "Al", "Sc", "N", "N", "N", "N", "N", "N", "N", "Sc", "Ni", "Sc", "Sc", "Sc", "Ni", "Ni", "N", "Ni", "Sc", "Sc", "Sc", "Ni", "Ni", "Ni", "Ni", "Sc", "Sc", "Sc", "Sc", "Ni", "Ni", "Ni", "Ni", "Sc", "Sc", "Sc", "Sc", "Ni", "Ni", "Ni", "Ni", "Sc", "Sc", "Sc", "Sc"], "cartesian_positions_angstrom": [[-2.733, 6.722, -14.762], [-1.894, 2.426, -14.745], [-6.073, 3.928, -14.52], [1.104, 5.023, -13.548], [-1.268, 0.437, -12.87], [-1.634, 4.676, -13.435], [3.101, 2.852, -12.94], [0.278, 2.712, -13.041], [-0.297, 6.691, -12.348], [-3.921, 2.39, -13.163], [-6.485, 3.489, -12.212], [-3.252, 4.289, -12.198], [1.374, 5.116, -10.93], [3.066, 3.727, -10.158], [-3.13, 1.276, -11.554], [4.074, 5.452, -10.402], [-1.602, 2.74, -10.823], [-1.261, 7.742, -10.329], [-2.934, 5.475, -10.43], [0.043, 3.706, -9.908], [1.482, 2.339, -10.215], [-4.523, 2.531, -10.329], [-1.512, 0.69, -8.226], [-3.013, 3.617, -9.597], [-0.075, 3.666, -7.982], [-1.504, 6.405, -8.006], [-3.125, 5.474, -7.307], [1.545, 2.7, -7.367], [-4.634, 2.663, -7.231], [3.183, 5.421, -7.293], [-2.95, 3.548, -7.721], [3.147, 3.634, -8.017], [0.007, 5.446, -7.255], [6.294, 5.468, -7.193], [-6.25, 3.498, -7.957], [1.604, 6.292, -8.114], [-4.718, 2.703, -5.372], [-3.141, 5.489, -5.408], [-1.573, 2.746, -5.33], [0.006, 5.463, -5.39], [-0.002, 0.013, -5.356], [1.582, 2.716, -5.436], [3.146, 5.453, -5.418], [-6.281, 3.64, -4.8], [3.139, 3.636, -4.819], [-3.144, 3.655, -4.811], [-1.57, 6.364, -4.788], [-1.583, 0.935, -4.81], [0.009, 3.629, -4.824], [1.58, 6.347, -4.788], [-6.291, 3.632, -2.846], [3.145, 3.632, -2.846], [-3.145, 3.632, -2.846], [-1.573, 6.356, -2.846], [-1.573, 0.908, -2.846], [0.0, 3.632, -2.846], [1.573, 6.356, -2.846], [-4.718, 2.724, -2.178], [-3.145, 5.448, -2.178], [-1.573, 2.724, -2.178], [0.0, 5.448, -2.178], [0.0, 0.0, -2.178], [1.573, 2.724, -2.178], [3.145, 5.448, -2.178], [-4.718, 2.724, -0.286], [-3.145, 5.448, -0.286], [-1.573, 2.724, -0.286], [0.0, 5.448, -0.286], [0.0, 0.0, -0.286], [1.573, 2.724, -0.286], [3.145, 5.448, -0.286], [-6.291, 3.632, 0.286], [3.145, 3.632, 0.286], [-3.145, 3.632, 0.286], [-1.573, 6.356, 0.286], [-1.573, 0.908, 0.286], [0.0, 3.632, 0.286], [1.573, 6.356, 0.286], [-6.291, 3.632, 2.252], [3.145, 3.632, 2.252], [-3.145, 3.632, 2.252], [-1.573, 6.356, 2.252], [-1.573, 0.908, 2.252], [0.0, 3.632, 2.252], [1.573, 6.356, 2.252], [-4.718, 2.724, 2.919], [-3.145, 5.448, 2.919], [-1.573, 2.724, 2.919], [0.0, 5.448, 2.919], [0.0, 0.0, 2.919], [1.573, 2.724, 2.919], [3.145, 5.448, 2.919], [-4.712, 2.729, 4.812], [-3.142, 5.455, 4.805], [-1.567, 2.727, 4.808], [0.007, 5.451, 4.802], [0.004, 0.006, 4.806], [1.58, 2.73, 4.806], [3.149, 5.452, 4.806], [-6.289, 3.642, 5.383], [3.152, 3.64, 5.401], [-3.134, 3.644, 5.384], [-1.566, 6.359, 5.384], [-1.57, 0.909, 5.395], [0.009, 3.637, 5.388], [1.576, 6.356, 5.387], [0.018, 3.638, 7.337], [-6.273, 3.641, 7.337], [-1.561, 6.356, 7.33], [1.581, 6.368, 7.345], [-3.129, 3.655, 7.338], [-1.57, 0.904, 7.353], [3.154, 3.663, 7.362], [-1.554, 2.728, 7.994], [-3.136, 5.475, 8.03], [-4.699, 2.74, 7.962], [1.587, 2.732, 8.024], [0.002, 5.45, 8.023], [-1.551, 8.166, 8.004], [3.142, 5.476, 8.056], [-1.533, 2.723, 9.862], [-3.151, 5.518, 9.919], [1.604, 2.755, 9.901], [0.016, 5.431, 9.903], [-1.565, 8.132, 9.872], [3.131, 5.486, 9.978], [-4.612, 2.742, 10.063], [3.155, 3.686, 10.552], [-1.528, 0.889, 10.513], [-1.547, 6.374, 10.635], [-2.89, 3.776, 10.582], [0.019, 3.62, 10.574], [-6.411, 3.694, 10.608], [1.51, 6.214, 10.682], [-1.637, 4.664, 12.137], [-5.239, 4.39, 12.158], [1.559, 4.263, 12.387], [-0.147, 1.674, 12.068], [0.144, 7.227, 12.537], [-4.058, 5.494, 13.825], [-0.48, 3.308, 13.854], [0.044, 0.051, 13.433], [2.597, 6.003, 13.726], [4.59, 4.634, 12.541], [-3.279, 2.898, 13.743], [1.471, 1.437, 14.451], [0.37, 5.464, 14.413], [-1.971, 4.79, 14.847], [-1.313, 1.081, 14.543], [-5.003, 2.065, 15.399], [-1.593, 7.107, 15.39], [2.924, 5.264, 15.984], [-4.056, 4.706, 16.24], [0.021, 3.47, 16.244], [1.448, 0.899, 16.987], [-2.501, 2.563, 16.186], [4.484, 4.037, 17.713], [0.468, 5.786, 16.974], [-1.938, 4.479, 18.329], [2.142, 3.102, 18.454], [-4.395, 2.267, 18.102], [-1.065, 1.126, 17.783], [-1.05, 7.131, 18.201], [3.002, 5.59, 19.183], [-3.997, 4.238, 19.991], [-0.071, 3.002, 19.705], [-2.197, 2.198, 20.677], [1.104, 0.665, 20.156], [0.455, 5.499, 19.766], [4.883, 4.135, 20.22]]}}, {"contact_face": "(111)", "contact_strains_percent": [-6.5, -6.5], "area_angstrom2": 60.0, "formula": "Al26Ga28N63Ni24Sc29", "electron_barrier_eV": 1.41, "hole_barrier_eV": 2.78, "interface_energy_J_per_m2": -1.22, "rough_electron_barrier_at_the_opposite_face_eV": 1.88, "k_mesh": [4, 4, 1], "largest_force_eV_per_angstrom": 0.062, "relaxation_settled": true, "thickest_mixed_layer_angstrom": 3.3, "contact_atoms": 53, "contact_atoms_over_3.6_angstrom_from_the_semiconductors": 23, "structure_from_the_learned_potential": {"lattice_angstrom": [[6.291, 5.448, 0.0], [-7.864, 2.724, 0.0], [-0.304, -2.894, 34.948]], "species": ["Ni", "Ni", "Ni", "Ni", "Ni", "Sc", "N", "Sc", "N", "Sc", "Ni", "Sc", "Sc", "N", "Sc", "N", "N", "N", "Ni", "N", "Sc", "Ni", "Sc", "Sc", "Ga", "Ga", "Ga", "N", "N", "N", "N", "N", "Ga", "N", "N", "Ga", "Ga", "Ga", "Al", "Al", "Al", "Al", "Al", "Al", "Al", "N", "N", "N", "N", "N", "N", "N", "Ga", "Ga", "Ga", "Ga", "Ga", "Ga", "Ga", "N", "N", "N", "N", "N", "N", "N", "Al", "Al", "Al", "Al", "Al", "Al", "Al", "N", "N", "N", "N", "N", "N", "N", "Ga", "Ga", "Ga", "Ga", "Ga", "Ga", "Ga", "N", "N", "N", "N", "N", "N", "N", "Al", "Al", "Al", "Al", "Al", "Al", "Al", "N", "N", "N", "N", "N", "N", "N", "Ga", "Ga", "Ga", "Ga", "Ga", "Ga", "Ga", "N", "N", "N", "N", "N", "N", "N", "Al", "Al", "Al", "Al", "Al", "Sc", "Sc", "N", "N", "N", "N", "N", "N", "N", "Sc", "Sc", "Ni", "Ni", "Ni", "Ni", "Sc", "Sc", "Sc", "Sc", "Ni", "Ni", "Ni", "Ni", "Sc", "Sc", "Sc", "Sc", "Ni", "Ni", "Ni", "Ni", "Sc", "Sc", "Sc", "Sc", "Ni", "Ni", "Ni", "Ni", "Sc", "Sc", "Sc", "Sc"], "cartesian_positions_angstrom": [[-2.222, 6.159, -14.329], [-5.38, 3.23, -14.183], [-1.765, 2.306, -13.867], [1.654, 4.804, -13.698], [0.006, 6.608, -13.17], [1.13, 2.307, -12.842], [-0.699, 1.21, -12.688], [-3.582, 4.531, -12.641], [2.819, 3.45, -12.648], [4.015, 5.172, -12.561], [-4.007, 1.851, -12.774], [-7.581, 2.73, -11.239], [-1.668, 2.546, -11.153], [0.01, 6.598, -11.223], [1.298, 4.965, -11.072], [-2.939, 7.014, -10.795], [-3.29, 1.062, -11.174], [-3.184, 3.944, -10.238], [-4.54, 5.855, -10.498], [-0.157, 3.718, -10.086], [-1.612, 5.421, -10.374], [1.008, 2.201, -10.086], [-4.746, 2.492, -10.359], [3.768, 5.504, -9.578], [-6.364, 3.631, -8.15], [3.066, 3.41, -8.082], [0.001, 3.651, -8.062], [0.033, 5.413, -7.234], [-4.717, 2.744, -7.431], [-1.592, 2.825, -7.298], [6.374, 5.416, -7.18], [3.202, 5.396, -7.357], [1.535, 6.3, -8.065], [1.494, 2.692, -7.264], [-3.163, 5.417, -7.275], [-3.141, 3.68, -8.113], [-1.549, 6.35, -7.83], [-1.479, 0.97, -7.201], [-4.709, 2.731, -5.466], [-3.17, 5.444, -5.382], [-1.584, 2.839, -5.349], [0.019, 5.434, -5.359], [0.089, -0.045, -5.291], [1.556, 2.704, -5.39], [3.086, 5.397, -5.406], [-6.254, 3.626, -4.804], [3.126, 3.623, -4.821], [-3.171, 3.64, -4.819], [-1.575, 6.325, -4.804], [-1.571, 0.922, -4.962], [0.008, 3.63, -4.795], [1.582, 6.369, -4.844], [-6.291, 3.632, -2.846], [3.145, 3.632, -2.846], [-3.145, 3.632, -2.846], [-1.573, 6.356, -2.846], [-1.573, 0.908, -2.846], [0.0, 3.632, -2.846], [1.573, 6.356, -2.846], [-4.718, 2.724, -2.178], [-3.145, 5.448, -2.178], [-1.573, 2.724, -2.178], [0.0, 5.448, -2.178], [0.0, 0.0, -2.178], [1.573, 2.724, -2.178], [3.145, 5.448, -2.178], [-4.718, 2.724, -0.286], [-3.145, 5.448, -0.286], [-1.573, 2.724, -0.286], [0.0, 5.448, -0.286], [0.0, 0.0, -0.286], [1.573, 2.724, -0.286], [3.145, 5.448, -0.286], [-6.291, 3.632, 0.286], [3.145, 3.632, 0.286], [-3.145, 3.632, 0.286], [-1.573, 6.356, 0.286], [-1.573, 0.908, 0.286], [0.0, 3.632, 0.286], [1.573, 6.356, 0.286], [-6.291, 3.632, 2.252], [3.145, 3.632, 2.252], [-3.145, 3.632, 2.252], [-1.573, 6.356, 2.252], [-1.573, 0.908, 2.252], [0.0, 3.632, 2.252], [1.573, 6.356, 2.252], [-4.718, 2.724, 2.919], [-3.145, 5.448, 2.919], [-1.573, 2.724, 2.919], [0.0, 5.448, 2.919], [0.0, 0.0, 2.919], [1.573, 2.724, 2.919], [3.145, 5.448, 2.919], [-4.714, 2.725, 4.805], [-3.148, 5.448, 4.799], [-1.573, 2.725, 4.813], [0.004, 5.447, 4.806], [-0.002, -0.0, 4.803], [1.578, 2.726, 4.803], [3.147, 5.447, 4.808], [-6.29, 3.631, 5.379], [3.152, 3.631, 5.407], [-3.15, 3.642, 5.401], [-1.58, 6.352, 5.387], [-1.575, 0.902, 5.395], [0.006, 3.631, 5.379], [1.575, 6.358, 5.399], [-1.591, 6.345, 7.323], [-6.278, 3.651, 7.315], [0.012, 3.606, 7.325], [1.572, 6.364, 7.35], [3.146, 3.629, 7.36], [-1.585, 0.908, 7.347], [-3.139, 3.65, 7.356], [-0.021, 5.436, 7.979], [-7.843, 2.717, 7.99], [-1.571, 2.726, 7.975], [3.134, 5.44, 8.051], [-4.722, 2.745, 8.026], [1.581, 2.719, 8.031], [-3.143, 5.464, 8.108], [-0.001, 5.411, 9.821], [-1.518, 8.155, 9.828], [3.086, 5.478, 9.936], [-4.708, 2.733, 9.902], [-3.113, 5.443, 10.009], [-1.575, 2.72, 10.08], [1.69, 2.684, 10.16], [1.514, 6.378, 10.433], [-1.529, 0.727, 10.527], [-1.531, 6.381, 10.659], [-3.302, 3.707, 10.624], [0.06, 3.772, 10.665], [-6.31, 3.377, 10.738], [3.35, 3.782, 10.835], [4.826, 4.749, 11.948], [0.239, 6.923, 12.003], [-3.166, 3.179, 12.464], [0.036, 3.958, 12.525], [1.273, 1.245, 12.644], [2.812, 6.38, 13.422], [2.315, 3.65, 13.355], [-1.016, 1.889, 13.695], [-2.037, 5.029, 13.637], [-4.923, 3.041, 14.304], [0.531, 5.683, 14.2], [4.48, 4.696, 14.495], [1.258, 1.971, 15.152], [-2.644, 3.164, 15.272], [-3.97, 5.335, 16.09], [-0.231, 3.992, 15.968], [-1.093, 7.4, 15.698], [2.664, 6.1, 15.809], [-1.797, 5.515, 17.594], [2.051, 3.982, 17.198], [-4.924, 2.969, 16.979], [-1.088, 1.337, 16.202], [0.961, 1.691, 17.822], [-2.509, 2.896, 17.982], [4.519, 4.944, 18.105], [0.661, 6.095, 18.146], [-4.098, 5.018, 18.623], [-0.324, 3.791, 19.18], [-1.029, 7.712, 19.281], [2.89, 6.403, 19.7], [-0.917, 1.488, 20.429], [-5.002, 3.054, 19.974], [2.131, 3.865, 19.777], [-1.987, 5.602, 20.283]]}, "structure_relaxed_in_r2scan": {"lattice_angstrom": [[6.291, 5.448, 0.0], [-7.864, 2.724, 0.0], [-0.002, -2.656, 35.053]], "species": ["Ni", "Ni", "Ni", "Ni", "Ni", "Sc", "N", "Sc", "N", "Sc", "Ni", "Sc", "Sc", "N", "Sc", "N", "N", "N", "Ni", "N", "Sc", "Ni", "Sc", "Sc", "Ga", "Ga", "Ga", "N", "N", "N", "N", "N", "Ga", "N", "N", "Ga", "Ga", "Ga", "Al", "Al", "Al", "Al", "Al", "Al", "Al", "N", "N", "N", "N", "N", "N", "N", "Ga", "Ga", "Ga", "Ga", "Ga", "Ga", "Ga", "N", "N", "N", "N", "N", "N", "N", "Al", "Al", "Al", "Al", "Al", "Al", "Al", "N", "N", "N", "N", "N", "N", "N", "Ga", "Ga", "Ga", "Ga", "Ga", "Ga", "Ga", "N", "N", "N", "N", "N", "N", "N", "Al", "Al", "Al", "Al", "Al", "Al", "Al", "N", "N", "N", "N", "N", "N", "N", "Ga", "Ga", "Ga", "Ga", "Ga", "Ga", "Ga", "N", "N", "N", "N", "N", "N", "N", "Al", "Al", "Al", "Al", "Al", "Sc", "Sc", "N", "N", "N", "N", "N", "N", "N", "Sc", "Sc", "Ni", "Ni", "Ni", "Ni", "Sc", "Sc", "Sc", "Sc", "Ni", "Ni", "Ni", "Ni", "Sc", "Sc", "Sc", "Sc", "Ni", "Ni", "Ni", "Ni", "Sc", "Sc", "Sc", "Sc", "Ni", "Ni", "Ni", "Ni", "Sc", "Sc", "Sc", "Sc"], "cartesian_positions_angstrom": [[-2.585, 6.099, -14.538], [-5.522, 3.217, -14.175], [-1.728, 2.064, -13.873], [1.267, 4.767, -14.174], [-0.143, 6.641, -13.167], [0.928, 2.135, -12.798], [-0.781, 0.967, -12.552], [-3.871, 4.867, -12.428], [2.318, 3.669, -12.973], [3.837, 5.121, -12.703], [-4.011, 2.004, -12.894], [-7.921, 2.598, -10.839], [-1.803, 2.359, -11.042], [-0.219, 6.608, -11.252], [1.062, 4.921, -11.475], [-3.307, 6.584, -10.999], [-3.528, 0.908, -11.322], [-3.208, 3.714, -10.144], [-4.461, 5.279, -9.98], [-0.147, 3.66, -10.152], [-1.665, 5.253, -10.398], [1.024, 2.226, -10.017], [-4.869, 2.346, -10.436], [3.352, 5.186, -9.718], [-6.278, 3.684, -8.02], [3.119, 3.458, -7.755], [-0.011, 3.695, -8.021], [0.0, 5.455, -7.253], [-4.702, 2.752, -7.327], [-1.562, 2.763, -7.323], [6.362, 5.498, -7.207], [3.215, 5.407, -7.42], [1.515, 6.35, -8.046], [1.476, 2.731, -7.192], [-3.09, 5.408, -7.225], [-3.131, 3.638, -8.022], [-1.556, 6.454, -7.984], [-1.357, 1.001, -8.076], [-4.711, 2.73, -5.41], [-3.118, 5.437, -5.348], [-1.569, 2.732, -5.411], [0.009, 5.451, -5.381], [0.018, 0.014, -5.353], [1.544, 2.724, -5.326], [3.168, 5.458, -5.457], [-6.27, 3.633, -4.784], [3.15, 3.642, -4.828], [-3.14, 3.622, -4.806], [-1.56, 6.365, -4.79], [-1.572, 0.917, -4.824], [-0.016, 3.64, -4.786], [1.596, 6.358, -4.835], [-6.291, 3.632, -2.846], [3.145, 3.632, -2.846], [-3.145, 3.632, -2.846], [-1.573, 6.356, -2.846], [-1.573, 0.908, -2.846], [0.0, 3.632, -2.846], [1.573, 6.356, -2.846], [-4.718, 2.724, -2.178], [-3.145, 5.448, -2.178], [-1.573, 2.724, -2.178], [0.0, 5.448, -2.178], [0.0, 0.0, -2.178], [1.573, 2.724, -2.178], [3.145, 5.448, -2.178], [-4.718, 2.724, -0.286], [-3.145, 5.448, -0.286], [-1.573, 2.724, -0.286], [0.0, 5.448, -0.286], [0.0, 0.0, -0.286], [1.573, 2.724, -0.286], [3.145, 5.448, -0.286], [-6.291, 3.632, 0.286], [3.145, 3.632, 0.286], [-3.145, 3.632, 0.286], [-1.573, 6.356, 0.286], [-1.573, 0.908, 0.286], [0.0, 3.632, 0.286], [1.573, 6.356, 0.286], [-6.291, 3.632, 2.252], [3.145, 3.632, 2.252], [-3.145, 3.632, 2.252], [-1.573, 6.356, 2.252], [-1.573, 0.908, 2.252], [0.0, 3.632, 2.252], [1.573, 6.356, 2.252], [-4.718, 2.724, 2.919], [-3.145, 5.448, 2.919], [-1.573, 2.724, 2.919], [0.0, 5.448, 2.919], [0.0, 0.0, 2.919], [1.573, 2.724, 2.919], [3.145, 5.448, 2.919], [-4.718, 2.723, 4.809], [-3.154, 5.443, 4.802], [-1.578, 2.721, 4.819], [-0.002, 5.442, 4.81], [-0.009, -0.002, 4.808], [1.572, 2.723, 4.806], [3.142, 5.444, 4.813], [-6.295, 3.629, 5.37], [3.146, 3.626, 5.399], [-3.152, 3.639, 5.398], [-1.585, 6.348, 5.378], [-1.581, 0.9, 5.392], [0.002, 3.626, 5.378], [1.569, 6.356, 5.39], [-1.604, 6.336, 7.321], [-6.284, 3.644, 7.317], [0.003, 3.594, 7.341], [1.561, 6.357, 7.349], [3.135, 3.618, 7.364], [-1.594, 0.901, 7.36], [-3.144, 3.644, 7.368], [-0.031, 5.43, 7.96], [-7.848, 2.708, 7.963], [-1.581, 2.717, 7.983], [3.119, 5.429, 8.028], [-4.73, 2.736, 8.007], [1.575, 2.706, 8.032], [-3.154, 5.459, 8.099], [-0.016, 5.415, 9.81], [-1.53, 8.128, 9.812], [3.068, 5.464, 9.924], [-4.727, 2.72, 9.895], [-3.124, 5.445, 10.022], [-1.59, 2.701, 10.117], [1.692, 2.665, 10.188], [1.506, 6.371, 10.397], [-1.544, 0.7, 10.453], [-1.54, 6.37, 10.62], [-3.328, 3.703, 10.598], [0.058, 3.773, 10.619], [-6.33, 3.354, 10.716], [3.334, 3.786, 10.834], [4.82, 4.786, 11.952], [0.238, 6.904, 12.0], [-3.14, 3.16, 12.425], [-0.012, 3.919, 12.469], [1.266, 1.248, 12.602], [2.85, 6.412, 13.413], [2.282, 3.681, 13.302], [-0.96, 1.877, 13.81], [-2.066, 4.96, 13.691], [-4.909, 3.079, 14.272], [0.518, 5.638, 14.164], [4.502, 4.672, 14.479], [1.307, 1.963, 15.218], [-2.671, 3.112, 15.36], [-3.94, 5.407, 16.176], [-0.195, 4.014, 16.046], [-1.073, 7.383, 15.724], [2.681, 6.063, 15.774], [-1.704, 5.526, 17.748], [2.096, 4.025, 17.326], [-4.924, 3.016, 16.92], [-1.057, 1.35, 16.257], [0.968, 1.767, 17.942], [-2.474, 2.92, 17.996], [4.646, 5.066, 18.211], [0.725, 6.186, 18.234], [-3.944, 5.085, 18.729], [-0.18, 3.799, 19.291], [-1.03, 7.883, 19.488], [2.988, 6.444, 20.113], [-1.03, 1.686, 20.789], [-4.967, 3.126, 20.015], [2.341, 4.01, 19.833], [-1.737, 5.659, 20.392]]}}], "notes_on_the_results": {"notes": ["in cells 1 and 2 one or more of the contact's atoms have at least four N neighbours, as in their nitride, which the mixed layer's thickness can miss; the barrier is that of this reacted interface", "in cells 1 and 2 the two interfaces together hold much more N than the semiconductor's formula gives, as the search could add and remove atoms; a real contact with less N to draw on could have another barrier", "in cell 2 part of the thin contact has sheared or left its crystal's sites, and the interface energy includes what that gained", "in all of its cells the two crystals have mixed, so the interface isn't abrupt: the barrier there is that of the mixed layer found, and not of the contact's own crystal and face, and the interface energy includes the heat of that reaction, as far as this thin cell and short search let it go", "the search could add or remove atoms at the chemical potentials given, as if from a reservoir, and the interface energy includes what that gained; had the two crystals been their only source, with pure elements left over or the alloy's proportions shifted, the same cells would give −0.04 J/m², or less if those elements reacted in turn", "in cell 1 the thin contact has sheared, changed its structure or lost its order, as most atoms in its middle have left its crystal's sites, and the interface energy includes what that gained"]}, "run_times": ["structure search with the learned potential PET-MAD, 2 runs (168 to 170 atoms): 1,039 to 1,047 s each on 16 vCPUs (AMD EPYC).", "structure search with the learned potential PET-MAD, 2 runs (170 atoms): 1,292 to 1,305 s each on 16 vCPUs (AMD EPYC).", "r²SCAN relaxation of a contact's cell in our DFT code, 2 runs (170 atoms): 422 to 890 s each on 16 vCPUs (Intel Xeon).", "r²SCAN single point of a contact's cell in our DFT code (170 atoms): 85 s on 32 vCPUs (AMD EPYC).", "r²SCAN single point of the bulk semiconductor in our DFT code (4 atoms): 4 s on 16 vCPUs (AMD EPYC).", "r²SCAN single points of the bulk references in our DFT code, 4 runs (1 to 4 atoms): 4 to 9 s each on 8 vCPUs (AMD EPYC, Intel Xeon).", "r²SCAN single points of the bulk references in our DFT code, 3 runs (1 to 4 atoms): 4 to 7 s each on 16 vCPUs (AMD EPYC).", "r²SCAN single point of a contact's cell in our DFT code (170 atoms): 175 s on 16 vCPUs (AMD EPYC)."]}